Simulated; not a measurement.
{"formula": "VMnRuPt", "space_group": "Pmmm", "property": "electric field gradients and quadrupole couplings", "method": {"name": "r²SCAN", "program": "dft", "known_error": "These runs use the DFT code's usual PAW data, as the ground state did."}, "notes": ["The gradients are for atoms at rest. Vzz is the tensor's principal value of largest size. A coupling is the size of eQVzz/h, for the isotope's tabulated quadrupole moment Q (Stone, IAEA, INDC(NDS)-0833, 2021).", "Spin–orbit coupling is left out, which can move the gradients at and beside Pt. In our tests it moved some heavy elements' by next to nothing, and Bi's in Bi₂Se₃ by over half.", "We haven't compared a gradient at Pt with measurement, so the known error doesn't cover it.", "The gradients are those of the magnetic state, whose order, uneven filling of the orbitals or slight distortion can give a site a gradient or an asymmetry that the structure's symmetry forbids. Where it makes a site's atoms differ, the largest is given. An NQR line leaves out the hyperfine field of that order, which would split it.", "The remaining notes are on the crystal's structure and ground state.", "r²SCAN can give a metal moments that are too large, or that the real one lacks, and can choose the wrong order."], "caution": "Some of these results are doubtful; see the notes after them.", "structure": {"cell": {"a": 3.534, "b": 3.873, "c": 4.095}, "sites": [["V", "1a", 0, 0, 0], ["Mn", "1g", 0, 0.5, 0.5], ["Ru", "1f", 0.5, 0.5, 0], ["Pt", "1d", 0.5, 0, 0.5]], "relaxed_in": "r²SCAN", "starting_structure": "a calculated one from the Alexandria database"}, "values": {"sites": {"V": {"Vzz_1e21_V_per_m2": 0.92, "asymmetry": 0.63, "isotope": "51V", "quadrupole_coupling_size_MHz": 1.15, "highest_NQR_line_MHz": 0.237}, "Mn": {"Vzz_1e21_V_per_m2": 0.44, "asymmetry": 0.59, "isotope": "55Mn", "quadrupole_coupling_size_MHz": 3.49, "highest_NQR_line_MHz": 0.988}, "Ru": {"Vzz_1e21_V_per_m2": -5.54, "asymmetry": 0.59, "isotope": "101Ru", "quadrupole_coupling_size_MHz": 61.6, "highest_NQR_line_MHz": 17.4}, "Pt": {"Vzz_1e21_V_per_m2": 12.1, "asymmetry": 0.61, "Vzz_axis": "along a"}}}, "ground_state": {"method": "r²SCAN", "program": "dft", "energy_above_hull_meV_per_atom": 137, "magnetic_order": "ferrimagnetic"}, "notes_on_the_results": {"notes": ["By Löwdin's projections in the DFT code, Pt's d orbitals hold 8.96 electrons, and dxy + dx²−y² − (dxz + dyz)/2 − dz² is −0.04, with z along the axis of Vzz. These counts move charge from anions to cations, so they compare only between sites with like neighbours, and to about 0.03 electron. A positive imbalance makes Vzz more positive, but uneven p orbitals, which aren't counted, often outweigh it.", "The gradient at Pt is what is left of large parts that cancel.", "At V, Mn and Ru, a coarser mesh of k-points may change the gradient by up to a quarter, or by 0.04 × 10²¹ V/m² where it is small."]}, "run_times": {"this_property": ["r²SCAN single point with electric field gradients (4 atoms, 17,640 k-points, spin-polarised): 76 s on 16 vCPUs (Intel Xeon).", "r²SCAN single point with electric field gradients on a coarser k-mesh as a check (4 atoms, 6,720 k-points, spin-polarised): 41 s on 16 vCPUs (Intel Xeon).", "r²SCAN single point (4 atoms, 3,696 k-points, spin-polarised): 36 s on 16 vCPUs (AMD EPYC).", "Together these used 41 vCPU-minutes."]}}